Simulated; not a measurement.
{"formula": "CsNaTe", "space_group": "P4/nmm", "property": "effective masses", "method": {"name": "r²SCAN+rVV10 without spin–orbit coupling or phonons, as the bare bands' conductivity masses, averaged over each edge's carriers at 300 K", "program": "The DFT code and BoltzTraP2 26.3.1", "known_error": "In our tests against HSE06 with spin–orbit coupling, r²SCAN's mean masses were 8% off for the electrons of 12 semiconductors and 13% off for the holes of nine, which were mostly too light."}, "notes": ["A carrier's mass is the harmonic mean over directions.", "The distance to the next band is the least at one k-point, among the states within 0.1 eV of the edge.", "Spin–orbit coupling on its heavy atoms can change the masses markedly.", "Spin–orbit coupling splits a degenerate valence top, and can make the holes' density-of-states mass lighter.", "The remaining notes are on the crystal's structure and ground state.", "The gap in r²SCAN+rVV10 is typically 20 to 30% too narrow, by our tests.", "With spin–orbit coupling a gap in r²SCAN+rVV10 is usually too narrow, so it needn't be nearer the real one than the gap without."], "caution": "The crystal's structure or ground state is in some doubt; see the notes after the results.", "values": {"electron_mass_mₑ": 0.26, "electron_masses_by_direction_mₑ": {"in the ab plane": 0.26, "along c": 0.25}, "electron_density_of_states_mass_mₑ": 0.25, "effective_density_of_conduction_states_at_300_K_per_cm3": 3.1e+18, "conduction_bottom_at": "Γ", "distance_to_the_next_conduction_band_eV": 0.13, "hole_mass_mₑ": 1.5, "hole_masses_by_direction_mₑ": {"in the ab plane": 1.1, "along c": 3.9}, "hole_density_of_states_mass_mₑ": 2.4, "effective_density_of_valence_states_at_300_K_per_cm3": 9.6e+19, "valence_top_at": "Z", "distance_to_the_next_valence_band_eV": 0.0}, "structure": {"origin_choice": 2, "cell": {"a": 5.278, "c": 8.508}, "sites": [["Cs", "2c", 0.25, 0.25, 0.3449], ["Na", "2a", 0.75, 0.25, 0], ["Te", "2c", 0.25, 0.25, 0.7998]], "relaxed_in": "r²SCAN+rVV10", "starting_structure": "a calculated one from the Materials Project"}, "ground_state": {"method": "r²SCAN+rVV10", "program": "dft", "energy_above_hull_meV_per_atom": 0, "magnetic_order": "none"}, "notes_on_the_results": {"notes": ["Two bands meet at the valence top.", "The remaining notes are on the crystal's structure and ground state.", "Learned potentials relaxed some other structures of this formula and put them higher, and DFT didn't calculate them, so one may still be lower."]}, "run_times": {"this_property": ["r²SCAN+rVV10 single point with band energies, 2 runs (6 atoms, 36 k-points): 10 s (bands at 32 k-points) and 17 s (bands at 104 k-points) on 4 vCPUs (AMD EPYC).", "r²SCAN+rVV10 single point with band energies, 4 runs (6 atoms, 36 k-points): from 7 s (bands at 129 k-points) to 8 s (bands at 320 k-points) on 16 vCPUs (AMD EPYC), summing to 30 s.", "BoltzTraP2, band interpolation and Boltzmann transport (6 atoms, 7 bands, 443 irreducible k-points): 13 s on 4 vCPUs (AMD EPYC).", "Together these used 11 vCPU-minutes."]}}